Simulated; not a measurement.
{"formula": "HfMo2", "space_group": "Fd-3m", "property": "relaxed structure and ground state", "method": {"name": "r²SCAN0", "program": "dft", "in_general": "The crystal is relaxed with density functional theory in a plane-wave PAW code, using r²SCAN0, a hybrid of r²SCAN with a quarter of exact exchange, with spin. DFT starts from a learned potential's guess (PET-MAD or PET-OMat) where that lies near the starting structure, and from the starting structure too where the guess goes far. A few collinear magnetic orders are tried wherever a moment survives, and the relaxation keeps the starting symmetry unless such an order lowers it. All this is at 0 K, for perfectly ordered crystals, without zero-point energy, spin–orbit coupling, a Hubbard U or long-range dispersion forces. Here r²SCAN relaxes each crystal first and searches its magnetic orders. r²SCAN0 then relaxes it again on a coarser k-mesh, and its energy is corrected to the usual mesh by the change that r²SCAN shows between the two. In HSE06, where we tested it, that leaves an error of about 2 meV per atom in an insulator, and up to 20 in a metal. Where both functionals give a crystal no moments and a gap of over 0.15 eV, and r²SCAN shows that the coarser mesh displaces its structure, that is corrected in the same way."}, "notes": ["r²SCAN0 began from r²SCAN's result, and ran on a coarser k-mesh. Its energy is corrected to the usual mesh by the change that r²SCAN shows between the two, which in a metal leaves it uncertain by 5 to 20 meV per atom."], "structure": {"origin_choice": 2, "cell": {"a": 7.522}, "sites": [["Hf", "8a", 0.125, 0.125, 0.125], ["Mo", "16d", 0.5, 0.5, 0.5]], "relaxed_in": "r²SCAN0", "starting_structure": "a measured one from the Crystallography Open Database", "before_relaxation": {"space_group": "Fd-3m", "origin_choice": 2, "cell": {"a": 7.545}, "sites": [["Hf", "8a", 0.125, 0.125, 0.125], ["Mo", "16d", 0.5, 0.5, 0.5]]}}, "values": {"volume_Å3_per_atom": 17.73, "density_g_per_cm3": 11.56, "formation_energy_eV_per_atom": -0.158, "band_gap_eV": 0.0, "magnetic_order": "ferromagnetic", "net_spin_moment_μB_per_formula_unit": 0.14, "largest_atomic_spin_moment_μB": 0.05}, "measured": ["Measured at an unlisted temperature: a = 7.545 Å (Rapp, Journal of the Less-Common Metals 21, 27, 1970; COD 1522747). The relaxed volume is 0.9% smaller."], "notes_on_the_results": {"notes": ["Relaxed HfMo₂: space group Fd-3m, 6 atoms in the primitive cell, 17.73 Å³ per atom, 11.56 g/cm³", "Neighbours: Hf has 12 Mo at 3.12 Å and 4 Hf at 3.26 Å. Mo has 6 Mo at 2.66 Å and 6 Hf at 3.12 Å [icosahedron].", "Formation energy: −0.158 eV per atom, from hcp Hf (space group P6_3/mmc) and bcc Mo (space group Im-3m).", "Magnetism: ferromagnetic, with a net moment of 0.14 μB per formula unit (μ₀M = 0.032 T). The moments within atomic spheres, whose radii are about 0.4 of each atom's shortest bond and so grow with it, are Mo 0.05 μB. r²SCAN gives smaller moments or none. These came from a start with parallel high spins in r²SCAN0, which ended 3 meV per atom below its run from r²SCAN's state, before any atom moved. Opposed spins of that size weren't tried, so they may lie lower.", "r²SCAN had relaxed the crystal to 17.94 Å³ per atom.", "Band gap (r²SCAN0): none, so it is a metal."]}, "run_times": {"this_calculation": ["r²SCAN single point, 11 runs (6 atoms): from 4 s (7×7×7 k-mesh, light settings) to 15 s (1,024 k-points, spin-polarised) on 4 vCPUs, summing to 85 s.", "r²SCAN relaxation (6 atoms, 7×7×7 k-mesh, 4 steps): 9 s on 4 vCPUs (Intel Xeon Platinum 8488C).", "r²SCAN0 single point, 3 runs (6 atoms, 5×5×5 k-mesh): from 19 s to 2.1 min (spin-polarised) on 16 vCPUs, summing to 3.3 min.", "r²SCAN0 relaxation, 2 runs (6 atoms, 5×5×5 k-mesh): 85 s (5 steps) and 1.8 min (spin-polarised, 4 steps) on 16 vCPUs.", "Together these used 1.9 vCPU-hours."]}}